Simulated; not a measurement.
{"formula": "Ba4Cu2Sc2O9", "space_group": "Fmmm", "property": "effective masses", "method": {"name": "r²SCAN without spin–orbit coupling or phonons, as the bare bands' conductivity masses, averaged over each edge's carriers at 300 K", "program": "The DFT code and BoltzTraP2 26.3.1", "known_error": "We have no test on magnets or on bands as narrow as its electrons', whose masses depend strongly on the functional, and whose real carriers often hop as small polarons."}, "notes": ["A carrier's mass is the harmonic mean over directions.", "The distance to the next band is the least at one k-point, among the states within 0.1 eV of the edge.", "The masses are averaged over magnetic domains.", "The moments are held in their order, which a real crystal may have lost at 300 K. Another order, even of nearly the same energy, can halve or double a heavy mass.", "Values are capped at 50 mₑ. A heavier mass is only rough, and the interpolation's noise can make it far too light.", "The remaining notes are on the crystal's structure and ground state.", "r²SCAN binds monovalent Cu in oxides too weakly against divalent Cu and the metal, by about 0.1 eV for each Cu atom in our test against measurement. So it makes Cu₂O unstable against CuO and Cu, though the real one is stable.", "r²SCAN can choose the wrong magnetic order, or give one to a crystal that really has none."], "caution": "Some of these results are doubtful; see the notes after them.", "values": {"electron_mass_mₑ": 8.0, "electron_masses_by_direction_mₑ": {"along c": 5.2, "along b": 5.8, "along a": "over 50"}, "electron_density_of_states_mass_mₑ": 12, "effective_density_of_conduction_states_at_300_K_per_cm3": 1e+21, "distance_to_the_next_conduction_band_of_its_spin_eV": 0.0, "hole_mass_mₑ": 2.6, "hole_masses_by_direction_mₑ": {"along c": 1.4, "along a": 3.4, "along b": 7.2}, "hole_density_of_states_mass_mₑ": 3.7, "effective_density_of_valence_states_at_300_K_per_cm3": 1.8e+20, "distance_to_the_next_valence_band_of_its_spin_eV": 0.0}, "structure": {"cell": {"a": 8.25, "b": 8.325, "c": 15.844}, "sites": [["Ba", "16n", 0.2463, 0, 0.1323], ["Cu", "8h", 0, 0.2281, 0], ["Sc", "8c", 0, 0.25, 0.25], ["O", "4a", 0, 0, 0], ["O", "8f", 0.25, 0.25, 0.25], ["O", "8i", 0, 0, 0.244], ["O", "16m", 0, 0.2314, 0.3884]], "relaxed_in": "r²SCAN", "starting_structure": "a calculated one from the Materials Project"}, "ground_state": {"method": "r²SCAN", "program": "dft", "energy_above_hull_meV_per_atom": 8, "magnetic_order": "antiferromagnetic"}, "notes_on_the_results": {"notes": ["Electrons: 5.15 mₑ along c, 5.84 along b and 130 along a, with a harmonic mean of 8.05. Their density-of-states mass, with all bands and valleys, is 11.7 mₑ. At the edge's own wavevector, the next band of its spin lies 0.13 eV higher. Among the states within 0.1 eV of the edge, that vertical distance falls to zero.", "The gap of these bands, 0.84 eV, is well under HSE06's, 2.35, so their edges may be other states than the real ones, or have other shapes.", "The magnetic cell is twice as large as the crystal's primitive cell. That folds the bands, so the next band can be the same one, brought from another wavevector.", "The interpolation failed our checks on a uniform k-mesh of 120 points, so these masses are from one of 336, with any finer points near the band edges.", "The remaining notes are on the crystal's structure and ground state.", "Where a spin is spread over several atoms, as here, the gap in r²SCAN was typically about half of HSE06's in our tests."]}, "run_times": {"this_property": ["r²SCAN single point with band energies, 20 runs (34 atoms, 144 k-points, spin-polarised): from 1.7 min (bands at 1 k-point) to 4.4 min (bands at 260 k-points) on 16 vCPUs (AMD EPYC), summing to 67 min.", "BoltzTraP2, band interpolation and Boltzmann transport (34 atoms, 24 bands, 589 irreducible k-points): 14 s on 4 vCPUs (AMD EPYC).", "BoltzTraP2, band interpolation and Boltzmann transport (34 atoms, 24 bands, 1,705 irreducible k-points): 36 s on 32 vCPUs (Intel Xeon).", "Together these used 18 vCPU-hours."]}}